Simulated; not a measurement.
{"formula": "Sr2LaTaN4", "space_group": "Pmn2_1", "property": "Seebeck coefficient against doping and temperature", "of": {"carriers": "holes"}, "method": {"name": "Boltzmann equation at a constant relaxation time, on HSE06's bands with spin–orbit coupling, as our own script fitted them to its levels and r²SCAN's", "program": "The DFT code and BoltzTraP2 26.3.1", "known_error": "In our only tests with gaps over 1 eV in r²SCAN, on three oxides and TiCoSb, whose gaps reach 2.2 eV, it fell short of all 14 measured coefficients, typically by a third."}, "notes": ["BoltzTraP2 interpolated the bands from 154 k-points that symmetry leaves distinct, and misses further points near the edges by about 1 meV.", "Each mass is that of one parabolic band with as many holes and the same conductivity or Seebeck coefficient.", "While one sign of carrier conducts, the coefficient depends on how the relaxation time changes with energy, and not on its length. The second set of values has scattering in proportion to the density of states, which in doped crystals missed measurements by more, nearly always falling short, and sometimes had the wrong sign.", "Doping only moves the Fermi level in the static crystal's bands, which is crude at 10²¹ per cm³. Phonon drag and polarons are left out, and whether the crystal can be so doped or so heated isn't calculated.", "The remaining notes are on the crystal's structure and ground state.", "The gap in r²SCAN is typically 20 to 30% too narrow, by our tests."], "caution": "Some of these results are doubtful; see the notes after them.", "structure": {"cell": {"a": 7.745, "b": 7.073, "c": 5.701}, "sites": [["Sr", "4b", 0.2449, 0.167, 0], ["La", "2a", 0, 0.3609, 0.4941], ["Ta", "2a", 0, 0.6735, 0.9721], ["N", "2a", 0, 0.405, 0.0621], ["N", "2a", 0, 0.6662, 0.6345], ["N", "4b", 0.2183, 0.8053, 0.0495]], "relaxed_in": "r²SCAN", "starting_structure": "a calculated one from the Alexandria database"}, "values": {"net_doping_per_cm3": [1e+18, 1e+19, 1e+20, 1e+21], "seebeck_coefficient_microvolt_per_K": {"300 K": [626, 428, 232, 64], "600 K": [707, 508, 312, 135], "900 K": [764, 566, 369, 184]}, "seebeck_coefficient_with_scattering_by_density_of_states_microvolt_per_K": {"300 K": [580, 383, 195, 27], "600 K": [656, 458, 261, 72], "900 K": [703, 505, 307, 116]}, "seebeck_coefficient_by_axis_microvolt_per_K": {"a": {"300 K": [635, 437, 239, 58], "600 K": [699, 501, 303, 116], "900 K": [744, 546, 348, 157]}, "b": {"300 K": [601, 404, 222, 146], "600 K": [813, 616, 424, 262], "900 K": [876, 678, 480, 283]}, "c": {"300 K": [611, 414, 220, 70], "600 K": [708, 510, 315, 148], "900 K": [776, 578, 381, 200]}}, "conductivity_over_relaxation_time_1e18_per_ohm_m_s": {"300 K": [0.013, 0.13, 1.3, 10], "600 K": [0.011, 0.11, 1.1, 8.9], "900 K": [0.0085, 0.085, 0.84, 7.4]}, "conductivity_over_relaxation_time_by_axis_1e18_per_ohm_m_s": {"a": {"300 K": [0.025, 0.25, 2.5, 21], "600 K": [0.02, 0.2, 2.0, 16], "900 K": [0.015, 0.15, 1.5, 12]}, "b": {"300 K": [0.0011, 0.011, 0.1, 0.95], "600 K": [0.0012, 0.012, 0.13, 1.6], "900 K": [0.0017, 0.017, 0.17, 1.9]}, "c": {"300 K": [0.014, 0.14, 1.4, 9.9], "600 K": [0.011, 0.11, 1.1, 9.1], "900 K": [0.009, 0.09, 0.89, 8.0]}}, "fermi_level_below_the_valence_band_top_eV": {"300 K": [-0.13, -0.07, 0.0, 0.12], "600 K": [-0.31, -0.19, -0.07, 0.09], "900 K": [-0.52, -0.34, -0.16, 0.04]}, "conductivity_mass_in_electron_masses": {"300 K": [2.1, 2.1, 2.1, 2.7], "600 K": [2.6, 2.6, 2.6, 3.2], "900 K": [3.3, 3.3, 3.3, 3.8]}, "seebeck_mass_in_electron_masses": {"300 K": [2.8, 2.8, 2.7, 2.2], "600 K": [2.6, 2.6, 2.6, 2.6], "900 K": [2.7, 2.7, 2.7, 2.8]}, "highest_power_factor_over_relaxation_time_1e10_W_per_m_K2_s": {"300 K": 8.0, "600 K": 17, "900 K": 25}, "doping_at_that_power_factor_per_cm3": {"300 K": 2e+20, "600 K": 7e+20, "900 K": 1e+21}, "seebeck_coefficient_at_that_power_factor_microvolt_per_K": {"300 K": 170, "600 K": 160, "900 K": 184}, "gap_of_these_bands_eV": 2.77}, "ground_state": {"method": "r²SCAN", "program": "dft", "energy_above_hull_meV_per_atom": 18, "magnetic_order": "none"}, "notes_on_the_results": {"notes": ["The bands are r²SCAN's, corrected by a fit to HSE06's own levels at 38 k-points. Near the edges the fit misses a point that is left out of it by about 4 meV, on average.", "The bands have a gap of 2.77 eV, against a gap of 2.14 eV in r²SCAN with spin–orbit coupling. HSE06 places f bands only roughly, so these results would be unreliable if the narrow f bands of La lay near a band edge, which this calculation doesn't tell.", "Within 0.3 eV of their top, the valence bands have maxima at Γ (one valley), at a point near k = (0, 0.37, 0) (2 valleys, 0.19 eV lower), at Γ (one valley, 0.20 eV lower), at the zone-boundary point k = (0, 0.5, 0.5) (one valley, 0.21 eV lower) and further off at other points. Here k is in the reciprocal axes of the conventional cell. Valleys with a barrier of under 15 meV between them count as one.", "The values without an axis are for grains of all orientations side by side. It can conduct under 5% as well along b as it does at best, so the coefficient there is of little use.", "The highest power factor is sought among the dopings of 10¹⁷ to 10²¹ per cm³ that give the coefficient the carriers' own sign, and leave the Fermi level within 0.5 eV of the gap. At 900 K it is still rising at one of those limits."]}, "run_times": {"this_property": ["r²SCAN+SOC single point with band energies, 5 runs (16 atoms, 36 k-points): from 40 s (bands at 30 k-points) to 95 s (bands at 92 k-points) on 16 vCPUs (Intel Xeon), summing to 4.7 min.", "Gaussian-process model of a hybrid's correction to the bands, 3 runs: 2 s each on 4 vCPUs (AMD EPYC), summing to 6 s.", "HSE06+SOC single point with band energies, 3 runs (16 atoms, 3×3×3 k-mesh, light settings): from 2.3 min to 2.8 min (both of those: bands at 9 k-points) on 32 vCPUs (Intel Xeon), summing to 7.8 min.", "BoltzTraP2, band interpolation and Boltzmann transport (16 atoms, 28 bands, 154 irreducible k-points): 5 s on 4 vCPUs (AMD EPYC).", "BoltzTraP2, band interpolation and search for valleys (16 atoms, 28 bands, 154 irreducible k-points): 3 s on 4 vCPUs (AMD EPYC).", "Together these used 5.4 vCPU-hours."]}}